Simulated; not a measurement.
{"formula": "K3Co(CN)6", "space_group": "P2_1/c", "property": "dielectric response", "method": {"name": "r²SCAN perturbation theory, at 0 K", "program": "dft", "known_error": "In our tests against measurements, in r²SCAN, electronic permittivities under 5, in transition metals' compounds, were typically 10% off (4 crystals), and static ones under 20 were 4% off (85, mostly measured at room temperature)."}, "notes": ["The indices and the reflectance, at normal incidence, hold well below the gap and above the vibrations, and the polarisability is by Clausius and Mossotti's relation. A single permittivity is a mean over directions, and the single index and the reflectance follow from the mean electronic permittivity. The principal indices are listed lowest first, and the birefringence is their spread.", "Tensors have x along a and y in the plane of a and b, and a Born tensor is that of the atom at its site's listed position, with a row for each direction of the field. An element's sites are numbered in the structure's order.", "The listed frequencies are harmonic, at Γ and transverse, with each degenerate set given once. Stability away from Γ wasn't calculated.", "The remaining notes are on the crystal's structure and ground state.", "The gap in r²SCAN is typically 20 to 30% too narrow, by our tests.", "r²SCAN puts the magnetic metals Cr, Fe and Co too low in energy beside many of their compounds, so this crystal's energy above the hull may be too high."], "structure": {"cell": {"a": 7.006, "b": 10.321, "c": 8.328, "beta": 107.45}, "sites": [["K", "2a", 0, 0, 0], ["K", "4e", 0.4988, 0.2292, 0.875], ["Co", "2c", 0, 0, 0.5], ["C", "4e", 0.1196, 0.1637, 0.5272], ["C", "4e", 0.1812, 0.5554, 0.8876], ["C", "4e", 0.1825, 0.5507, 0.2053], ["N", "4e", 0.1999, 0.2362, 0.0471], ["N", "4e", 0.2922, 0.5896, 0.8166], ["N", "4e", 0.2947, 0.5807, 0.3337]], "relaxed_in": "r²SCAN", "starting_structure": "a calculated one from the Materials Project"}, "values": {"static_permittivity": 5.45, "electronic_permittivity": 2.43, "ionic_permittivity": 3.02, "refractive_index": 1.56, "principal_refractive_indices": [1.553, 1.553, 1.567], "birefringence": 0.014, "reflectance_below_the_gap": 0.048, "electronic_polarisability_Å3_per_formula_unit": 22.1, "static_permittivity_tensor": [[4.57, 0, 0.19], [0, 7.47, 0], [0.19, 0, 4.29]], "electronic_permittivity_tensor": [[2.42, 0, -0.01], [0, 2.41, 0], [-0.01, 0, 2.45]], "born_charges_e": [{"site": "K1", "mean": 1.16, "tensor": [[0.89, 0.04, -0.16], [0.18, 1.24, 0.06], [-0.14, 0.01, 1.33]]}, {"site": "K2", "mean": 1.24, "tensor": [[1.34, -0.01, 0.04], [-0.04, 1.13, 0.16], [0.04, 0.08, 1.24]]}, {"site": "Co", "mean": -0.87, "tensor": [[-0.81, -0.04, 0.04], [0.02, -0.88, 0.03], [0.02, 0, -0.92]]}, {"site": "C1", "mean": 0.48, "tensor": [[0.38, 0.29, 0.04], [0.28, 0.81, 0.09], [0.03, 0.08, 0.26]]}, {"site": "C2", "mean": 0.4, "tensor": [[0.58, 0.11, -0.22], [0.13, 0.26, -0.1], [-0.27, -0.11, 0.35]]}, {"site": "C3", "mean": 0.4, "tensor": [[0.29, 0.03, 0.17], [0.05, 0.25, 0.15], [0.22, 0.13, 0.66]]}, {"site": "N1", "mean": -0.94, "tensor": [[-0.84, 0.28, -0.05], [0.3, -1.31, 0.08], [-0.05, 0.08, -0.67]]}, {"site": "N2", "mean": -0.86, "tensor": [[-1.08, -0.21, 0.28], [-0.22, -0.65, 0.1], [0.3, 0.15, -0.83]]}, {"site": "N3", "mean": -0.87, "tensor": [[-0.72, -0.07, -0.2], [-0.15, -0.67, -0.19], [-0.21, -0.2, -1.22]]}], "infrared_active_frequencies_cm-1": [42, 53, 55, 61, 72, 89, 92, 94, 97, 105, 113, 118, 118, 128, 129, 131, 136, 144, 151, 158, 161, 166, 173, 174, 177, 204, 210, 431, 431, 433, 433, 434, 434, 459, 460, 474, 474, 476, 477, 583, 584, 590, 590, 592, 593, 2169, 2171, 2172, 2172, 2174, 2175], "permittivity_that_each_adds": [0.73, 0.31, 0.03, 0.1, 0.21, 0.01, 0.07, 0.09, 0.02, 0.09, 0.15, 0.02, 0.02, 0.21, 0.14, 0.14, 0.04, 0.0, 0.06, 0.08, 0.0, 0.15, 0.0, 0.17, 0.0, 0.03, 0.05, 0.01, 0.02, 0.0, 0.01, 0.01, 0.0, 0.0, 0.0, 0.0, 0.0, 0.0, 0.0, 0.0, 0.0, 0.0, 0.0, 0.0, 0.0, 0.0, 0.0, 0.0, 0.0, 0.0, 0.0], "other_optical_frequencies_cm-1": [49, 51, 77, 77, 88, 103, 107, 114, 118, 127, 131, 141, 149, 158, 163, 169, 186, 190, 347, 348, 352, 353, 364, 365, 421, 422, 423, 423, 427, 427, 506, 508, 509, 509, 521, 521, 2182, 2183, 2185, 2185, 2208, 2208], "highest_polar_longitudinal_frequency_cm-1": 2178}, "measured": ["Measured on K3Co(CN)6 (monoclinic, P21/c): static permittivity 5 (single crystal, doped with 0.5% Cr)."], "ground_state": {"method": "r²SCAN", "program": "dft", "energy_above_hull_meV_per_atom": 49, "magnetic_order": "none"}, "notes_on_the_results": {"notes": ["Of the 3.02 that the ions add to the mean permittivity, 0.73 comes from the vibration at 42 cm⁻¹ (kinetic energy 27% N, 26% K, 25% C and 22% Co) and 0.31 from that at 53 cm⁻¹ (28% N, 27% K, 24% C and 21% Co). The polar vibrations' mean frequency, weighted by what each adds and taken over inverse squares, is 66 cm⁻¹.", "The lowest optical vibration's kinetic energy is 27% N, 26% K, 25% C and 22% Co, and the highest one's 57% C and 43% N.", "The structure's symmetry forbids piezoelectricity."]}, "run_times": {"this_property": ["r²SCAN DFPT Γ-point phonons, permittivity and Born charges with their ground state (32 atoms, 20 k-points, further k-points of its own for the field's response): 78 s on 16 vCPUs (AMD EPYC)."]}}